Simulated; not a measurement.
{"formula": "Hf6MnSn2", "space_group": "P-62m", "property": "magnetocrystalline anisotropy and orbital moments", "method": {"name": "r²SCAN with spin–orbit coupling, in the projected form, by second variation, summed by tetrahedra", "program": "dft", "known_error": "On 20 ferromagnetic metals in our tests, given their measured structures and orders, it had the measured easy direction for 16 and the anisotropy constant within a factor of two for 10, but another order can reverse its sign. r²SCAN has no unique form for spins that can tilt. On 60 random magnets with small cells, in the DFT code but with smearing, older PAW data and coarser k-meshes, the spin–orbit part in its multicollinear form, which we trust less, differed from the projected form's by a median of 21%, and had the other sign for 6. In the projected form, second variation came within 10% of self-consistent runs for 56 of the 58 of those that had both."}, "notes": ["With so heavy an element, second variation can be a third off a self-consistent result.", "The anisotropy is for 0 K, and includes the dipolar energy. We haven't tested the orbital moments against measurements.", "An element's sites are numbered as they come in the structure.", "The remaining notes are on the crystal's structure and ground state.", "r²SCAN can give a metal moments that are too large, or that the real one lacks, and can choose the wrong order."], "values": {"anisotropy_constant_MJ_per_m3": 0.56, "anisotropy_energy_meV_per_magnetic_atom": 0.66, "easy_axis": "c", "direction_is_clear_of_the_k_point_error": true, "spin_magnetisation_T": 0.17, "orbital_moments_μB": {"spins along c": {"Hf1": 0.002, "Hf2": -0.009, "Mn": -0.037}, "spins along a": {"Hf1": -0.008, "Hf2": -0.005, "Mn": -0.045}}}, "structure": {"cell": {"a": 7.721, "c": 3.68}, "sites": [["Hf", "3f", 0.3916, 0, 0], ["Hf", "3g", 0.7576, 0, 0.5], ["Mn", "1a", 0, 0, 0], ["Sn", "2d", "1/3", "2/3", 0.5]], "relaxed_in": "r²SCAN", "starting_structure": "a calculated one from the Open Quantum Materials Database"}, "ground_state": {"method": "r²SCAN", "program": "dft", "energy_above_hull_meV_per_atom": 5, "magnetic_order": "ferromagnetic"}, "notes_on_the_results": {"notes": ["Spin–orbit coupling is added to the collinear state by second variation. In r²SCAN the spin moments within atomic spheres are Hf1 0.03, Hf2 −0.03, Mn 2.64 μB.", "The easy axis is c. Spins at right angles to it, along a, cost 0.66 meV per magnetic atom more, so K = 0.56 MJ/m³, to within about 0.07 from the k-points and how they are summed.", "In meV per magnetic atom, the energy along a less that along c is made of +0.61 from spin–orbit coupling in second variation with smearing, +0.04 from removing the smearing and +0.01 from the dipolar fields between the atoms (without a sample's shape). Half the change in each element's spin–orbit energy is Hf +0.41, Mn +0.16, Sn −0.17. That splits what two elements cause together equally between them, and would add up to the first part if second order were exact. Here the shares add up to +0.39, which is far from it, so they are at best a rough guide to which element causes the anisotropy.", "Orbital moments are means over a site's atoms, projected on orthogonalised (Löwdin) atomic orbitals, in second variation, and positive where parallel to the atom's spin.", "The anisotropy field 2|K|/M would be 8.4 T and the hardness 5.00, but no field, magnetic hardness or energy product is given as a value where μ₀M is under 0.2 T.", "The dipolar part is summed over the spin density of the run without spin–orbit coupling. It leaves out each atom's field on itself, taking an atom to be all the points that lie nearest to it.", "In its projected form, r²SCAN sees the spin density only along the direction that is being tested, so a tilt of the spins away from that direction has no exchange field.", "The finest k-mesh has 2,000 points. The directions' energies are summed on it by tetrahedra, which have no smearing but converge more slowly with the k-mesh. The density, the spin and orbital moments and the elements' shares have a Gaussian smearing of 0.1 eV. The PAW data and the cutoff, of 528 eV, are the defaults of the DFT code."]}, "run_times": {"this_property": ["r²SCAN single point (9 atoms, 250 k-points, spin-polarised): 35 s on 4 vCPUs (Intel Xeon).", "NumPy and SciPy, dipolar sum over the spin density: 5 s on 4 vCPUs (Intel Xeon).", "r²SCAN single point with force-theorem magnetic anisotropy, continued from the converged state (9 atoms, 250 k-points, 2,000-point k-mesh for the non-self-consistent bands, spin-polarised): 6.2 min on 4 vCPUs (Intel Xeon).", "Together these used 28 vCPU-minutes."]}}